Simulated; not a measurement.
{"fragment": "NiCl2", "formula": "NiCl2", "covered_by": "CH3CH(CH2)CH3*, 3 in the cell, or 3.2 a nm²", "abbreviations": {"CH3CH(CH2)CH3": "isobutyl, C4H9"}, "face": "NiAl(110)", "about": "Part of a network of reactions for the thermal atomic layer deposition of NiAl on itself. The slab was cut from the crystal at rev-vdW-DF2's lattice (a = 2.881 Å), and is 6.2 Å thick, with its lowest 50% of atoms held and Al and Ni outermost. In rev-vdW-DF2 it had the lowest surface energy of 8 endings of 5 low-index faces that aren't polar, each in its smallest cell, at chemical potentials midway between those of the film's equilibria with its two neighbouring solids. In rev-vdW-DF2's tests of this slab with Cl, CO and an adatom, a finer k-mesh than the energies' moved an energy of adsorption by up to 0.02 eV (1.2%), a wider cell (where the site was the same) by 0.01 eV (1.1%), and more held layers by 0.04 eV (2.9%), where the percentages are of those energies' mean size.", "method": "Plane-wave PAW DFT in our DFT code. rev-vdW-DF2 made the structures and vibrations, from starts that learned potentials proposed, and r²SCAN+rVV10, optB88-vdW and RPBE are single points on those structures. optB88-vdW is close kin to rev-vdW-DF2, so their agreement shows little. RPBE has no dispersion, so it binds large fragments too weakly, to the slab and to each other. A star marks what is adsorbed. Energies are electronic, with no zero-point energy unless they say so. PET-MAD ran with D3 dispersion. The slab is Al32Ni32, with its lowest 32 atoms held, in a cell of 0.94 nm² by 25 Å, with a dipole correction. Its k-mesh is 2×2 shifted for structures and 3×3 for energies, which are extrapolated from a Gaussian smearing of 0.2 eV. Each energy had a search for lower electronic states. rev-vdW-DF2's also tested for a magnet, and the other methods have spin only where it found one. In a bond or a structure the slab's atoms are marked (s) and the layer's (l), and z is from the slab's highest atom under the layer alone. Atoms count as bonded within 1.22 times the sum of their covalent radii plus 0.1 Å, and hollows of different stacking aren't told apart. Wavenumbers are with the slab held still, so by the reduced mass the stretch of a bond to one of its atoms is too low, by up to about half where that atom is much the lighter. The layer is held still too, so the stretch of a heavy atom's bond to one of its light atoms can be several times too low. The layer's copies are spectators, and whatever the equation names is added to them. Every structure has that same count, which stay whole on the slab but are arranged anew, and its energy is taken against the layer alone, as its own search arranged it, which needn't be the lowest way. What is added can squeeze the spectators into the rest of a small cell, which can cost more than on a wide face at this coverage. Only a metal atom that is added, bare or in a complex, may bond to spectators, and not if one of its ligands is their like. Any other bond to one counts as another species, and so as another step. Whether such a layer would form, or last at a process's temperature, isn't tested here.", "the_layer_alone_in_rev-vdW-DF2": {"copies_by_their_bonds": {"C to 1 Al": 2, "C to 1 Al and 1 Ni": 1}}, "known_errors": ["Against 9 binding energies of H, O and small molecules on Ru, Rh and Ir, derived from measurements, the mean absolute error was 0.33 eV (29% of the mean size) in rev-vdW-DF2, 0.49 (43%) in r²SCAN+rVV10, 0.33 (29%) in optB88-vdW and 0.29 (25%) in RPBE. In rev-vdW-DF2, all of them were too strong. RPBE's error is mostly that of NH₃ and two alkanes, which it binds too weakly or not at all. In rev-vdW-DF2, 7 differences between them of over 0.2 eV (0.61 on average) were 25% off, and 100% had the right sign. So rev-vdW-DF2 missed our pass mark (0.2 eV and 25%, with differences under 50% off and 85% right in sign). Trends between faces are barely tested. No measured case had a halogen, a precursor or a large ligand, or was on Mo or a compound.", "In all 26 whole reactions that were checked against tabulated enthalpies (of metal halides, carbonyls and RuO₄), all four methods put the way from the gaseous precursor to the film too far uphill, by a mean 1.6 to 1.9 eV a molecule (47% to 57% of the mean size). Their spread doesn't show this error, and how it's shared among the steps is unknown.", "That check is of clean faces. Among spectators only two values were checked, water's binding among O on Ru and CO's barrier to burning among O on Rh (with 0.44 of a layer, against the measured 0.5), and the mean absolute error was 0.18 eV (20% of the mean size) in rev-vdW-DF2, 0.33 (37%) in r²SCAN+rVV10, 0.18 (21%) in optB88-vdW and 0.27 (30%) in RPBE. These are too few for a pass.", "A lower arrangement may exist. A fragment that is no step's reactant has seldom had such a start.", "Of 161 random states and tops on covered faces, a search twice as long from another seed found one lower by over 0.1 eV for 29 (18%), by 1.12 eV at most, and only a higher one for 25. It found one for 1 of the 2 that had none.", "In 14 random cases with no spin in the narrower cells, VASP's r²SCAN+rVV10 gave the saddles' heights over their two ends within 0.008 eV of this program's on average (1.0% of their mean size), and 0.04 eV at worst."], "search": "The learned potential PET-MAD relaxed 56 starts, and then 32 changes to the lowest. The starts brought the free molecule down onto the layer or into a hole in it, or took its poses from the clean face, so a lower form may lie behind a barrier. Some were set aside, as it broke up (7 starts). Another learned potential relaxed the lowest again. DFT relaxed 5 of the proposed structures.", "reaction": "NiCl2(g) → NiCl2*", "its_energy_eV": {"covered": {"rev-vdW-DF2": -3.11, "r²SCAN+rVV10": -2.83, "optB88-vdW": -3.17, "RPBE": -1.29, "range": "1.88 eV, 72% of their mean size (0.34 eV without RPBE)", "signs": "agree"}, "clean": {"rev-vdW-DF2": -3.1, "r²SCAN+rVV10": -2.76, "optB88-vdW": -3.09, "RPBE": -2.0}}, "rise_from_the_clean_face_eV": {"rev-vdW-DF2": -0.02, "r²SCAN+rVV10": -0.06, "optB88-vdW": -0.08, "RPBE": 0.71, "range": "0.79 eV, 363% of their mean size (0.06 eV without RPBE)", "signs": "differ, but only by RPBE's"}, "in_rev-vdW-DF2": {"bonded": "Ni to 2 Al and 2 Ni; Cl to 1 Ni (×2)", "bonded_on_the_clean_face": "Ni to 2 Al and 2 Ni; Cl to 1 Al (×2)", "bonds_to_the_slab_Å": {"Ni1–Al(s)": [2.31, 2.36], "Ni1–Ni(s)": [2.58, 2.59], "Cl2–Ni(s)": [2.37], "Cl3–Ni(s)": [2.37]}, "own_bonds_Å": {"Ni1–Cl2": 2.15, "Ni1–Cl3": 2.15}, "bader_charge_e": -1.32, "bader_charges_e": {"Ni1": -0.29, "Cl2": -0.51, "Cl3": -0.51}, "work_function_eV": {"the_layer_alone": 4.07, "with_it": 4.53}, "wavenumbers_cm-1": "87 110 119 148 153 163 178 290 364", "to_the_nearest_spectators_Å": ["Cl3–H(l) 2.58", "Cl2–H(l) 2.73", "Cl3–H(l) 2.82"], "structure_Å": "Ni1 0.00 0.00 1.50; Cl2 1.66 -1.13 2.27; Cl3 -1.45 1.43 2.19; Al(s) 0.85 1.20 -0.29; Al(s) -0.94 -1.32 -0.21; Ni(s) -1.66 1.12 -0.15; Ni(s) 1.61 -1.22 -0.10; H(l) -2.98 3.46 1.77; H(l) 4.39 -0.96 2.35; H(l) 0.19 3.72 2.40"}, "doubts": ["Some of these results are doubtful; see the notes after them."], "notes_on_the_results": {"doubts": ["On PET-MAD 7 of 56 starts of NiCl2* broke up, so it may split where it reaches the slab, as most of those starts put it in a ready hole in the layer. Its state is only the lowest that stayed whole."]}, "run_times": ["a search for a fragment's layers with the learned potential PET-MAD (168 atoms): 4,151 s on 16 vCPUs (AMD EPYC).", "anneals by molecular dynamics, and relaxations with a learned potential, and not DFT (103 atoms): 85 s on one shared H100.", "relaxations with a learned potential, and not DFT, 2 runs (103 to 106 atoms): 1 to 2 s each on one shared H100.", "rev-vdW-DF2 relaxation of a slab in our DFT code, 10 runs (103 to 106 atoms): 58 to 516 s each on 16 vCPUs (AMD EPYC, Intel Xeon).", "rev-vdW-DF2 single point on a slab in our DFT code, with a search for lower electronic states, 3 runs (103 to 106 atoms): 19 to 244 s each on 16 vCPUs (AMD EPYC, Intel Xeon).", "a search for a fragment's poses with the learned potential PET-MAD (67 atoms): 563 s on 16 vCPUs (AMD EPYC).", "a search for a fragment's poses among spectators with the learned potential PET-MAD (106 atoms): 852 s on 16 vCPUs (Intel Xeon).", "r²SCAN+rVV10 single point on a slab in our DFT code, with a search for lower electronic states, 2 runs (103 to 106 atoms): 106 to 140 s each on 16 vCPUs (AMD EPYC, Intel Xeon).", "optB88-vdW single point on a slab in our DFT code, with a search for lower electronic states, 2 runs (103 to 106 atoms): 40 to 43 s each on 16 vCPUs (AMD EPYC).", "RPBE single point on a slab in our DFT code, with a search for lower electronic states, 2 runs (103 to 106 atoms): 22 to 75 s each on 16 vCPUs (AMD EPYC, Intel Xeon).", "rev-vdW-DF2 force constants of an adsorbate by finite differences in our DFT code (106 atoms): 192 s on 16 vCPUs (AMD EPYC).", "rev-vdW-DF2 relaxation with a molecule's height held in our DFT code, with the learned potential PET-MAD choosing the steps, 2 runs (106 atoms): 548 to 869 s each on 16 vCPUs (AMD EPYC, Intel Xeon).", "rev-vdW-DF2 single point on a slab in our DFT code, with a search for lower electronic states (106 atoms): 411 s on 32 vCPUs (Intel Xeon).", "r²SCAN+rVV10 single point on a slab in our DFT code, with a search for lower electronic states (106 atoms): 1,603 s on 32 vCPUs (AMD EPYC).", "optB88-vdW single point on a slab in our DFT code, with a search for lower electronic states (106 atoms): 192 s on 32 vCPUs (AMD EPYC).", "RPBE single point on a slab in our DFT code, with a search for lower electronic states (106 atoms): 148 s on 32 vCPUs (AMD EPYC)."]}